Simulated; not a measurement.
{"formula": "LaAc(AsO4)2", "space_group": "I-4m2", "property": "orbital make-up of the electronic states", "method": {"name": "r²SCAN, with Löwdin's projections of the states", "program": "our DFT code", "known_error": "In our tests on 61 crystals, our DFT code and VASP agreed within 0.05 eV on a centre and 1 point on a share nine times in ten, but another choice of orbitals often changes a share by 10 to 60% of itself, and typically moves a centre by 0.1 eV, or by 0.3 for an early metal's d and 0.7 for a metal's p."}, "notes": ["Our DFT code projects the states on free atoms' orbitals, made orthogonal by Löwdin's method, and our own script averages over energy, so counts and shares are approximate.", "A shell's centre is the mean energy of the middle 80% of its filled states, over all its element's atoms, and its marks are the means around their 10% and 90% points. Its count includes its share of the bonds, so a formally empty shell has one too.", "What a shell has below the lowest energy that is counted, as in the 2s bands of N, O and F, is left out, so its count can be short.", "Energies are from the valence-band top, and states are counted down to −12 eV, or −17 for As 4s. A shell may have gaps between its marks, so its centre is a mean and needn't be a level. Weight in a distant band can pull a mark far out, and the centre too.", "The shares of the highest filled and the lowest empty state are means over any states that are degenerate with them. Those within 0.3 eV can differ, since a flatter band nearby can outweigh that state.", "The d shells of La and Ac are wide enough to take in part of the neighbours' states, so their weight in the filled states can be too high.", "The f shell of La is empty in the free atom, so its count is mixed in from other states, and its weight in the filled states depends much on the projection.", "The f shell of Ac is empty in the free atom, so its count is mixed in from other states, and its weight in the filled states depends much on the projection.", "r²SCAN puts the empty f levels of La too low, so their share of the lowest empty states can be too high.", "The values leave out spin–orbit coupling.", "The remaining notes are on the crystal's structure and ground state.", "The gap in r²SCAN is typically 20 to 30% too narrow, by our tests."], "caution": "Some of these results are doubtful; see the notes after them.", "values": {"filled_shells": {"La 5d": {"electrons_per_atom": 1.0, "centre_eV": -2.47, "lower_mark_eV": -5.4, "upper_mark_eV": -0.9}, "La 4f": {"electrons_per_atom": 0.2, "centre_eV": -1.5, "lower_mark_eV": -4.6, "upper_mark_eV": -0.3}, "Ac 6d": {"electrons_per_atom": 1.0, "centre_eV": -2.46, "lower_mark_eV": -5.2, "upper_mark_eV": -0.8}, "Ac 5f": {"electrons_per_atom": 0.4, "centre_eV": -1.81, "lower_mark_eV": -4.9, "upper_mark_eV": -0.4}, "As 4s": {"electrons_per_atom": 0.5, "centre_eV": -7.53, "lower_mark_eV": -9.6, "upper_mark_eV": -7.1}, "As 4p": {"electrons_per_atom": 1.2, "centre_eV": -4.11, "lower_mark_eV": -4.6, "upper_mark_eV": -3.1}, "O 2p": {"electrons_per_atom": 4.9, "centre_eV": -1.77, "lower_mark_eV": -5.0, "upper_mark_eV": -0.4}}, "shares_within_0.3_eV_of_the_valence_band_top_percent": {"O 2p": 96, "Ac 5f": 1, "the rest": 2}, "shares_within_0.3_eV_of_the_conduction_band_bottom_percent": {"As 4s": 20, "O 2p": 14, "La 4f": 9, "La 5d": 6, "Ac 6d": 3, "Ac 5f": 1, "the rest": 48}, "shares_of_the_highest_filled_state_percent": {"O 2p": 96, "La 4f": 1, "the rest": 3}, "shares_of_the_lowest_empty_state_percent": {"As 4s": 20, "O 2p": 13, "La 5d": 5, "La 4f": 5, "Ac 6d": 3, "Ac 5f": 1, "the rest": 54}}, "structure": {"cell": {"a": 7.493, "c": 6.647}, "sites": [["La", "2a", 0, 0, 0], ["Ac", "2c", 0, 0.5, 0.25], ["As", "2b", 0, 0, 0.5], ["As", "2d", 0, 0.5, 0.75], ["O", "8i", 0.1731, 0, 0.6631], ["O", "8i", 0.3222, 0, 0.0921]], "relaxed_in": "r²SCAN", "starting_structure": "a calculated one from the Alexandria database"}, "ground_state": {"method": "r²SCAN", "program": "our DFT code", "energy_above_hull_meV_per_atom": 37, "magnetic_order": "none"}, "notes_on_the_results": {"notes": ["The rest of the states lies in shells that aren't named, such as most elements' outer s, or in no orbital, as between the atoms. At the conduction-band bottom it is so large that the named shells are a poor description. Most metals' empty p shells aren't projected on, so their neighbours' counts and shares take in part of that weight."]}, "run_times": {"this_property": ["Our DFT code, r²SCAN single point with density of states (12 atoms, 5×5×5 k-mesh, 11×11×11 k-mesh for the density of states): 29 s on 16 vCPUs (Intel Xeon)."]}}